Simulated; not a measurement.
{"formula": "La2Pt6SiSb", "space_group": "Pmmn", "property": "plasma frequency and Fermi velocity", "method": {"name": "r²SCAN", "program": "The DFT code and BoltzTraP2 26.3.1", "known_error": "In our tests on 28 metals, its plasma frequencies missed the measured ones by 13% in the median and were mostly too high, most of all in the magnets Fe and FeSn, at 1.7 and 2.6 times the measured."}, "notes": ["BoltzTraP2 interpolated the bands from 1536 irreducible k-points. The sums over the Fermi surface are at 300 K, without spin–orbit coupling. The plasma frequency is Drude's, unscreened. All electrons are taken to have one mean free path λ, which isn't calculated. Correlations that make electrons heavier are left out."], "values": {"plasma_frequency_eV": 3.33, "rms_fermi_velocity_1e5_m_per_s": 4.9, "resistivity_times_mean_free_path_1e-16_ohm_m2": 24.6, "lowest_plasma_frequency_eV": 2.69, "highest_plasma_frequency_eV": 3.92, "resistivity_times_mean_free_path_along_best_axis_1e-16_ohm_m2": 21.3, "resistivity_times_mean_free_path_along_worst_axis_1e-16_ohm_m2": 30.9}, "structure": {"origin_choice": 2, "cell": {"a": 5.564, "b": 8.628, "c": 8.707}, "sites": [["La", "4e", 0.25, 0.5036, 0.2327], ["Pt", "4e", 0.25, 0.0005, 0.6091], ["Pt", "4f", 0.0072, 0.25, 0.9663], ["Pt", "4f", 0.5024, 0.25, 0.5085], ["Si", "2a", 0.25, 0.25, 0.7416], ["Sb", "2b", 0.25, 0.75, 0.781]], "relaxed_in": "r²SCAN", "starting_structure": "a calculated one from the Alexandria database"}, "ground_state": {"method": "r²SCAN", "program": "dft", "energy_above_hull_meV_per_atom": 57, "magnetic_order": "none"}, "notes_on_the_results": {"notes": ["The plasma frequency is 3.92 eV along c, 3.26 along a and 2.69 along b, with a root mean square of 3.33. On their own k-mesh, these sums have 0.37 states per eV and atom at the Fermi level.", "The resistivity times λ is 21.3 × 10⁻¹⁶ Ω m² along c, 23.5 along a and 30.9 along b, with a harmonic mean of 24.6."]}, "run_times": {"this_property": ["r²SCAN single point with band energies, 11 runs (20 atoms, 120 k-points): from 38 s (bands at 100 k-points) to 1.9 min (bands at 320 k-points) on 16 vCPUs (Intel Xeon), summing to 16 min.", "BoltzTraP2, band interpolation and Boltzmann transport, 5 runs (20 atoms): from 3 s (10 bands, 48 irreducible k-points) to 16 s (12 bands, 1,536 irreducible k-points) on 4 vCPUs (AMD EPYC), summing to 30 s.", "Together these used 4.2 vCPU-hours."]}}